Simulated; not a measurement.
{"formula": "Al4SnSe7", "space_group": "Pc", "property": "point defect", "of": {"defect": "Se vacancy", "site": ["Se", "2a", 0.3669, 0.4165, 0.693]}, "method": {"name": "r²SCAN+rVV10 supercell at one k-point, searched from several starting structures in PBEsol, corrected for its size, and set against HSE06's band edges", "program": "VASP 6.6.1, with our DFT code for the band edges and the permittivity, and pydefect 0.10.1 for the correction", "known_error": "Seven anion vacancies' levels were 0.6 eV from measured ones on average; formation energies were 0.5 eV off for Schottky and Frenkel pairs, nearly all in halides, and a like calculation of neutral oxygen vacancies was 0.8 eV off."}, "notes": ["The remaining notes are on the crystal's structure and ground state.", "The gap in r²SCAN+rVV10 is typically 20 to 30% too narrow, by our tests."], "caution": "Some of these results are doubtful; see the notes after them.", "values": {"host_band_gap_eV": 3.21, "stable_charges": [2, 0, -2], "transition_levels": [{"charges": "+2/0", "above_valence_band_eV": 0.78, "below_conduction_band_eV": 2.43}, {"charges": "0/-2", "above_valence_band_eV": 2.54, "below_conduction_band_eV": 0.67}], "formation_energy_with_fermi_level_at_valence_band_top_eV": {"+2": 0.25, "+1": 1.33, "0": 1.81, "-1": 4.57, "-2": 6.9, "-3": 10.21, "-4": 13.36}, "formation_energy_with_fermi_level_in_mid_gap_eV": 1.81, "growth_for_these_energies": {"favours_the_defect": "most", "chemical_potentials_from_elements_at_0_K_eV": {"Se": -1.04}, "in_equilibrium_with": ["elemental Sn", "solid Al₂Se₃ (structure by analogy)"]}, "opposite_growth": {"chemical_potentials_from_elements_at_0_K_eV": {"Se": -0.29}, "in_equilibrium_with": ["solid Al₂Se₃ (structure by analogy)", "solid SnSe₂ from the Materials Project"], "adds_to_formation_energy_eV": 0.75}, "capture_of_a_carrier": {"charge_before": 2, "captures": "electron", "zero_phonon_line_eV": 2.13, "relaxation_energy_eV": 1.39, "mean_phonon_energy_meV": 10, "huang_rhys_factor": 133.3, "classical_barrier_to_nonradiative_capture_eV": 0.1, "emission_peak_if_radiative_eV": 0.74, "emission_width_at_300_K_eV": 0.63}}, "structure": {"cell": {"a": 7.597, "b": 6.685, "c": 13.022, "beta": 106.45}, "sites": [["Al", "2a", 0, 0.0598, 0], ["Al", "2a", 0.2489, 0.4235, 0.5067], ["Al", "2a", 0.3708, 0.2467, 0.2404], ["Al", "2a", 0.5041, 0.0722, 0.0025], ["Sn", "2a", 0.8457, 0.3657, 0.1917], ["Se", "2a", 0.0914, 0.0582, 0.1922], ["Se", "2a", 0.2144, 0.2437, 0.9266], ["Se", "2a", 0.3669, 0.4165, 0.693], ["Se", "2a", 0.4807, 0.2654, 0.4364], ["Se", "2a", 0.6058, 0.053, 0.1946], ["Se", "2a", 0.7304, 0.2618, 0.9534], ["Se", "2a", 0.958, 0.2732, 0.4354]], "relaxed_in": "r²SCAN+rVV10", "starting_structure": "a guess, made by putting other elements into another crystal's structure, and relaxing or resizing it with learned potentials"}, "ground_state": {"method": "r²SCAN+rVV10", "program": "our DFT code", "energy_above_hull_meV_per_atom": 0, "magnetic_order": "none"}, "notes_on_the_results": {"notes": ["Charges from +2 to −4 were calculated, in a supercell of 48 atoms whose images lie 10.1 Å apart. There, at one mean-value k-point, away from Γ, VASP relaxed 25 defect structures with PBEsol, and then, with r²SCAN+rVV10, the best at each charge that the defect held. A relaxation stops, often at its first step in the second functional, once it is predicted to gain under 4 meV more in the first or 8 meV in the second, and that gain is counted. One that runs out of steps may have up to 50 meV left. The size correction (after Kumagai and Oba) uses a static permittivity of 7.3 to 19.4 by axis. Of three sites it is on the one that is lowest at a charge of +2, by 0.30 and 0.91 eV in PBEsol. Its other charges were started only there, and on another site its levels may differ. Of the seven sites that Se has, only three were calculated.", "Aligned by the mean electrostatic potential, HSE06's valence-band top lies 0.26 eV below r²SCAN+rVV10's, and its conduction-band bottom 0.16 eV above r²SCAN+rVV10's, whose gap is 2.79 eV with the supercell's settings. These values leave out spin–orbit coupling, which narrows the ground state's gap by 0.07 eV. Unless it is said below, a deep level stays put while those edges move, so its depth changes by that edge's shift.", "The level (+2/0) takes more than one electron at once (negative U), and there the charge +1 lies 0.30 eV higher. The level (0/−2) takes more than one electron at once (negative U), and there the charge −1 lies 0.22 eV higher.", "At a charge of +2, its 2 nearest Al (at first 2.33 Å away) move about 0.75 Å outwards. At a charge of 0, its 2 nearest Al (at first 2.33 Å away) move about 0.45 Å inwards. At a charge of −2, one Sn atom nearby moves 2.8 Å towards the site, and then has 2 Al at 2.58 to 2.69 Å and 1 Se at 2.93 Å.", "At a charge of −4 it or the atoms near it can rearrange, but the best such structure that was found misses being stable by 0.04 eV where it comes nearest: one Sn atom nearby moves 2.5 Å towards the site, and then has 2 Al at 2.71 to 2.77 Å and 2 Se at 3.08 to 3.18 Å.", "At a charge of +2 the defect can capture an electron from the conduction-band bottom, which frees 2.13 eV. The atoms then move, by 10.8 amu^½ Å in mass-weighted distance, and give 1.39 eV to phonons, so the emission peaks at 0.74 eV. Of that relaxation, 0.16 eV is the correction for the cell's size, mostly for the ions' polarisation beyond it. The motion and its forces are only those within the cell. By the forces that set off that motion, the phonons' mean energy is 10 meV, and so the Huang–Rhys factor is 133. That makes the band 0.28 eV wide at half its height in the cold, and 0.63 eV at 300 K. The two states' parabolas cross 0.10 eV up, which is the classical barrier to capture without light. Any error in HSE06's gap passes into these energies. This capture is at the level (+2/+1), 1.08 eV above the valence-band top and 2.13 eV below the conduction-band bottom. That isn't among the levels above, since the state at a charge of +1 misses being stable by 0.30 eV where it comes nearest. In that state, with one unpaired electron and 84% of the atoms' spin on two Al and four Se, its 2 nearest Al (at first 2.33 Å away) move about 0.1 Å inwards. Stiff modes rule the phonons' mean energy, so the Huang–Rhys factor is a lower bound. The electron is taken from its band's edge, though by this method it first traps itself in this crystal, by 0.16 eV, which would lower the zero-phonon line by as much. In our tests in GaN, this method's emission peaks were 0.15 to 0.9 eV too low.", "At a charge of +1 at least one starting structure didn't settle, or rearranged the whole cell, and is left out.", "The size correction reaches 3.0 eV, so the energy at a charge of −3 and −4 is less sure. Only the nearest neighbours are listed, so longer bonds may be left out. HSE06 often makes so wide a gap too narrow, by a few tenths of an eV or, in the widest, by over 2 eV, so levels may lie further from one edge or both than is given, and one just inside the true gap may be missed. The edges' error also passes into the formation energies of charged states, and of those with a shallow or localised carrier."]}, "run_times": {"this_property": ["Our DFT code, r²SCAN single point (24 atoms, 18 k-points): 26 s on 4 vCPUs (AMD EPYC).", "Our DFT code, r²SCAN single point (24 atoms, 72 k-points): 26 s on 16 vCPUs (AMD EPYC).", "Our DFT code, r²SCAN single point with band energies, 5 runs (24 atoms): from 15 s (18 k-points, bands at 8 k-points) to 51 s (18 k-points, bands at 69 k-points) on 16 vCPUs (AMD EPYC), summing to 2.4 min.", "Our DFT code, HSE06 single point with band energies (24 atoms, 18 k-points, bands at 5 k-points): 4.8 min on 32 vCPUs (AMD EPYC).", "Our DFT code, r²SCAN DFPT Γ-point phonons, permittivity and Born charges with their ground state (24 atoms, 18 k-points, further k-points of its own for the field's response): 2.7 min on 16 vCPUs (AMD EPYC).", "Our DFT code, r²SCAN DFPT Γ-point phonons with their ground state (24 atoms, 60 k-points): 3.5 min on 16 vCPUs (AMD EPYC).", "pydefect, finite-size charge corrections, 28 runs: 2 to 4 s each on 4 vCPUs, summing to 67 s.", "Its runs, timed or not, include those on the perfect crystal, and any on an element, but not those behind its hull of competing phases."]}}